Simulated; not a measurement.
{"series": "Loss of thf from MCl3(thf) as a neutral molecule, in the gas", "what_changes": "the central atom, M", "about": "These values are gathered from the members' own records, and the series may have further members that aren't given here. A pair of members is compared in the methods that have both. The methods disagree on it if two put it in opposite orders, each by more than any stated margin, and it's otherwise too close to tell if one is within that margin. Signs are counted likewise. A percentage is null where the mean size is within the margin. Agreement between methods doesn't show that they're right.", "quantities": [{"quantity": "the reaction's enthalpy at 298 K, in kJ/mol", "methods_and_checks": ["Single points, in Gaussian bases, on PBE0-D3(BJ) structures, with shared vibrational and spin–orbit terms. CCSD(T) is in a triple-zeta basis, with MP2's correction to quadruple zeta. A member may never have been made. The check that follows covers only the members that are marked as within it. On 25 measured binding enthalpies of neutral ligands (mostly CO on transition metals, and amines and ethers on group 13), ωB97M-V is off by a mean of 13 kJ/mol (12%), and misses the marks that were set beforehand."], "members": [{"member": "ScCl3(thf)", "ωB97M-V": 160.0, "PBE0-D3(BJ)": 154.6, "r²SCAN-D4": 156.9, "ωB97M(2)": 166.0, "CCSD(T)": 173.7}, {"member": "YCl3(thf)", "ωB97M-V": 151.7, "PBE0-D3(BJ)": 146.4, "r²SCAN-D4": 147.5, "ωB97M(2)": 154.5, "CCSD(T)": 156.7}, {"member": "LaCl3(thf)", "ωB97M-V": 127.5, "PBE0-D3(BJ)": 121.5, "r²SCAN-D4": 120.1, "ωB97M(2)": 131.3, "CCSD(T)": 132.5}, {"member": "BCl3(thf)", "note": "It's within the check.", "ωB97M-V": 76.8, "PBE0-D3(BJ)": 69.1, "r²SCAN-D4": 68.2, "ωB97M(2)": 77.1, "CCSD(T)": 76.8}, {"member": "AlCl3(thf)", "note": "It's within the check.", "ωB97M-V": 155.3, "PBE0-D3(BJ)": 150.0, "r²SCAN-D4": 153.1, "ωB97M(2)": 154.9, "CCSD(T)": 155.0}, {"member": "GaCl3(thf)", "note": "It's within the check.", "ωB97M-V": 117.7, "PBE0-D3(BJ)": 110.4, "r²SCAN-D4": 116.0, "ωB97M(2)": 120.0, "CCSD(T)": 120.2}, {"member": "InCl3(thf)", "note": "It's within the check.", "ωB97M-V": 112.5, "PBE0-D3(BJ)": 104.1, "r²SCAN-D4": 110.0, "ωB97M(2)": 114.7, "CCSD(T)": 114.2}, {"member": "SbCl3(thf)", "note": "In the lowest form found, thf is only loosely held, over 1.3 times the sum of the covalent radii from the centre.", "ωB97M-V": 42.8, "PBE0-D3(BJ)": 40.0, "r²SCAN-D4": 38.9, "ωB97M(2)": 42.6, "CCSD(T)": 43.3}], "agreement": {"margin": 4.0, "all methods": {"on_each_member's_sign": {"agree": 8, "disagree": 0}, "on_each_pair's_order": {"agree": 26, "disagree": 0, "too_close_to_tell": 2}}, "PBE0-D3(BJ) against ωB97M-V": {"on_each_member's_sign": {"agree": 8, "disagree": 0}, "on_each_pair's_order": {"agree": 27, "disagree": 0, "too_close_to_tell": 1}, "mean_difference": -6.03, "mean_absolute_difference_as_percent_of_the_mean_size": 5.1, "mean_absolute_difference_in_changes_between_members_as_percent_of_their_mean_size": 4.3}, "r²SCAN-D4 against ωB97M-V": {"on_each_member's_sign": {"agree": 8, "disagree": 0}, "on_each_pair's_order": {"agree": 26, "disagree": 0, "too_close_to_tell": 2}, "mean_difference": -4.2, "mean_absolute_difference_as_percent_of_the_mean_size": 3.6, "mean_absolute_difference_in_changes_between_members_as_percent_of_their_mean_size": 6.0}, "ωB97M(2) against ωB97M-V": {"on_each_member's_sign": {"agree": 8, "disagree": 0}, "on_each_pair's_order": {"agree": 27, "disagree": 0, "too_close_to_tell": 1}, "mean_difference": 2.1, "mean_absolute_difference_as_percent_of_the_mean_size": 1.9, "mean_absolute_difference_in_changes_between_members_as_percent_of_their_mean_size": 5.4}, "CCSD(T) against ωB97M-V": {"on_each_member's_sign": {"agree": 8, "disagree": 0}, "on_each_pair's_order": {"agree": 27, "disagree": 0, "too_close_to_tell": 1}, "mean_difference": 3.51, "mean_absolute_difference_as_percent_of_the_mean_size": 3.0, "mean_absolute_difference_in_changes_between_members_as_percent_of_their_mean_size": 10.2}}}, {"quantity": "the length of the bond that breaks, in Å", "methods_and_checks": ["Relaxed in PBE0-D3(BJ), in the DFT code. On 33 measured gas-phase bond lengths, PBE0-D3(BJ) is off by a mean of 0.009 Å (0.5%), and passes the marks that were set beforehand."], "members": [{"member": "ScCl3(thf)", "PBE0-D3(BJ)": 2.106}, {"member": "YCl3(thf)", "PBE0-D3(BJ)": 2.267}, {"member": "LaCl3(thf)", "PBE0-D3(BJ)": 2.452}, {"member": "BCl3(thf)", "PBE0-D3(BJ)": 1.574}, {"member": "AlCl3(thf)", "PBE0-D3(BJ)": 1.886}, {"member": "GaCl3(thf)", "PBE0-D3(BJ)": 2.003}, {"member": "InCl3(thf)", "PBE0-D3(BJ)": 2.225}]}]}